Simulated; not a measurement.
{"material": "amorphous SiO₂/largely crystalline HfO₂ with an oxide layer of 75% La and 25% P", "family": "dipole layers between amorphous silica and largely crystalline hafnia", "design": {"dopant": "La", "codopant": "P", "share": 25}, "added_cations_1e14_per_cm2": {"La": 5.44, "P": 1.81}, "method": "Learned potentials made this structure. NEP89 quenched the two films, and PET-MAD relaxed them, and then, with every mass set to 25 u, melted the middle of the stack at 5000 K, held it at 3200 K for 4.5 ps, cooled it to 1400 K in 9 ps and then to 100 K, and relaxed it. r²SCAN at 500 eV (PAW, Γ point, dipole correction) then relaxed it for up to 12 steps, towards 0.12 eV/Å. Atoms tagged 0 stayed where the potentials put them, and those tagged 2 moved as one body. The undoped stacks' and crystalline oxides' values were calculated beforehand in the DFT code, with the same PAW files. A threshold shift is the vacuum step of a blank, which is the same stack with a layer of HfO₂, less this stack's. In trials with P alone, no chain of bonds joined the silica to the hafnia in 3 of 16 cells. The shift of such a cell is that of two separate faces with the oxide between them, and not of a bonded gate stack.", "check_against_measurements": "This method missed its check: for six elements, differences between mean shifts were 0.32 V off, where 0.25 was allowed and predicting no change gives 0.44. That supports a large change's direction, and not its size. The other quantities are unchecked. No measured shift was compared for P.", "limits": "There is no silicon channel, gate metal or fixed charge, and the layer was put at the interface by hand. The potentials have no explicit long-range electrostatics. PET-MAD's energies favour large dipoles more than r²SCAN's do, so it probably exaggerates differences between layers. The slab's free faces can set its gap. The melt's height is fixed by an assumed volume for each oxide, which the added thickness mostly repeats.", "note": "This is one small glass. Its step scatters from glass to glass by 0.6 to 1.2 V, depending on the layer, so only the mean of many is a prediction. A state's shares are as the DFT code divides it among the atoms, and another division would give other shares.", "zero_of_the_shifts": "The blank only adds HfO₂ to HfO₂, which should shift nothing, yet its vacuum step lies 0.26 ± 0.05 V from that of the stack with no layer, for an unknown cause. So the zero of these shifts is unsure by about that much, and those from the blank were mostly more negative than the measured ones.", "threshold_shift_of_all_cells_V": {"mean": -0.515, "standard_error": 0.074, "cells": 128, "mean_from_the_stack_with_no_layer": -0.25}, "r2SCAN": {"vacuum_step_hafnia_less_silica_eV": -0.816, "slab_gap_eV": 4.039, "highest_filled_state_shares": {"O": 0.95, "Si": 0.0, "Hf": 0.04, "La": 0.01, "P": 0.0}, "lowest_empty_state_shares": {"O": 0.49, "Si": 0.06, "Hf": 0.15, "La": 0.3, "P": 0.0}, "threshold_shift_V": -0.81, "largest_force_left_eV_per_angstrom": 0.095, "dopants": {"La": {"effective_coordination_number": 4.85, "oxygen_bond_angstrom": 2.402, "share_of_its_oxygens_on_Si": 0.38, "share_of_its_oxygens_on_Hf": 0.58}, "P": {"effective_coordination_number": 3.95, "oxygen_bond_angstrom": 1.543, "share_of_its_oxygens_on_Si": 0.12, "share_of_its_oxygens_on_Hf": 0.5}}, "Si_O_Si_bridges": 43, "oxygens_on_one_Si": 10, "O_O_bonds": 0}, "structure_from_the_learned_potentials": {"cell_angstrom": [10.5, 10.5, 30.0], "elements": "O Si O O O O O O O O O O O Si Si Si O O Si Si O O O O Si Si O Si Si O Si O Si O O O O Si O Si Si O O O Si O O O O O Si O O O O O O O Si O Si O Si O O Si Si Si Si O O O O Hf O O O Hf O O O Hf O O Hf O O Hf Hf O O Hf O O O O Hf O O O O Hf Hf O Hf O Hf Hf O Hf O O O Hf O O Hf O O Hf O O O Hf Hf O Hf O O O O Hf Hf O O Hf O O O O O Hf O O O La La O O La O O La O O P O O O La P O O La O O", "tags": "1001100011101111001100100000111001101100011111010110100111100001110011001211212221112211222111111221212222212112122211212211211122122112211122211111111111111111111111", "positions_angstrom": [[7.582, 9.066, 12.178], [8.002, 7.991, 6.225], [7.133, 3.147, 7.596], [7.848, 6.607, 9.695], [1.511, 6.699, 10.727], [8.863, 3.274, 5.688], [6.727, 7.056, 5.838], [1.797, 2.548, 8.675], [2.397, 9.107, 17.807], [4.659, 9.594, 12.676], [3.324, 8.971, 10.532], [3.029, 1.208, 6.761], [2.213, 0.392, 12.11], [6.183, 9.925, 11.956], [8.612, 10.249, 16.196], [3.12, 9.512, 12.02], [7.755, 9.486, 5.563], [6.931, 1.698, 5.339], [4.645, 4.546, 11.626], [1.206, 5.544, 14.701], [6.109, 5.636, 7.971], [7.339, 0.576, 7.7], [9.982, 10.36, 12.176], [2.779, 5.827, 8.577], [5.842, 5.8, 6.384], [6.678, 1.872, 8.466], [9.803, 2.257, 8.144], [6.895, 0.259, 6.141], [4.67, 8.999, 9.621], [1.423, 5.935, 13.146], [1.145, 7.208, 12.215], [10.271, 7.116, 8.356], [10.006, 3.238, 6.825], [2.206, 8.386, 12.806], [5.145, 2.97, 11.574], [5.298, 10.439, 6.143], [5.723, 5.354, 10.684], [6.68, 2.364, 11.601], [10.113, 4.796, 7.271], [2.876, 5.554, 6.977], [8.895, 7.682, 9.015], [7.082, 2.078, 10.025], [7.74, 3.181, 12.479], [10.125, 7.795, 12.342], [9.184, 9.009, 11.737], [0.596, 2.049, 13.326], [8.03, 8.326, 7.81], [3.17, 4.613, 10.889], [1.516, 6.285, 6.392], [3.462, 0.593, 15.335], [0.613, 1.041, 12.09], [4.183, 9.732, 8.309], [6.506, 0.929, 12.388], [0.881, 2.665, 6.176], [4.234, 6.1, 6.253], [9.244, 8.8, 10.129], [4.509, 4.837, 13.198], [5.816, 9.861, 10.381], [2.022, 5.33, 9.974], [3.01, 3.944, 6.784], [10.464, 6.344, 6.932], [6.355, 4.455, 5.569], [4.367, 0.51, 7.346], [8.19, 1.226, 15.667], [0.278, 1.787, 10.671], [6.261, 6.261, 9.452], [2.219, 2.569, 7.095], [7.271, 3.165, 5.983], [0.392, 2.759, 9.396], [5.286, 7.553, 9.411], [9.401, 7.14, 5.926], [5.075, 1.674, 8.249], [8.317, 6.205, 18.678], [9.096, 10.032, 24.233], [3.764, 9.881, 20.572], [9.226, 8.49, 19.545], [5.596, 8.569, 22.84], [9.166, 6.308, 20.503], [2.096, 0.792, 22.653], [2.097, 3.317, 22.841], [7.347, 0.826, 24.609], [2.121, 5.266, 17.35], [5.189, 1.634, 18.696], [2.402, 6.68, 18.809], [7.345, 7.45, 23.129], [3.845, 6.077, 24.6], [10.198, 9.987, 16.357], [3.809, 3.173, 19.227], [2.097, 10.034, 24.234], [3.847, 8.885, 24.66], [9.094, 0.786, 22.65], [5.532, 0.496, 20.34], [7.374, 10.064, 20.389], [5.84, 4.029, 19.408], [7.225, 7.411, 16.78], [5.222, 2.751, 15.18], [7.206, 8.348, 18.888], [3.847, 0.826, 24.604], [2.097, 8.567, 22.842], [10.494, 4.787, 20.41], [5.597, 6.043, 22.648], [1.889, 5.68, 20.564], [3.846, 2.202, 23.134], [9.096, 3.312, 22.844], [5.596, 4.786, 24.23], [7.343, 3.636, 24.659], [3.845, 7.453, 23.131], [2.147, 0.653, 20.573], [7.345, 8.884, 24.656], [3.791, 8.302, 19.268], [3.92, 1.956, 20.995], [0.348, 3.633, 24.659], [7.229, 7.268, 20.932], [5.597, 10.035, 24.233], [9.098, 8.564, 22.841], [0.344, 6.074, 24.609], [9.419, 10.365, 20.59], [3.847, 7.217, 21.005], [9.1, 6.036, 22.648], [0.289, 9.131, 18.152], [2.091, 6.041, 22.65], [3.847, 3.636, 24.659], [10.103, 5.488, 14.904], [9.131, 5.893, 16.843], [0.346, 7.447, 23.134], [5.435, 9.481, 18.81], [5.537, 5.837, 20.566], [5.412, 9.002, 15.896], [0.347, 8.883, 24.661], [7.346, 6.077, 24.601], [6.316, 7.157, 14.48], [2.096, 4.785, 24.232], [7.345, 2.199, 23.135], [2.31, 1.705, 18.917], [5.421, 7.011, 18.937], [0.347, 2.198, 23.133], [5.596, 3.319, 22.839], [0.916, 9.631, 20.179], [3.802, 4.709, 20.664], [0.305, 1.643, 21.027], [5.599, 0.793, 22.652], [9.096, 4.784, 24.233], [0.344, 0.824, 24.605], [3.885, 4.335, 17.365], [0.676, 4.343, 9.867], [3.225, 2.497, 14.05], [8.971, 3.15, 14.407], [0.452, 7.154, 21.065], [7.557, 4.689, 20.863], [0.011, 2.826, 18.909], [7.702, 9.897, 17.506], [7.01, 2.224, 20.862], [5.563, 4.974, 15.464], [0.136, 4.635, 17.328], [9.778, 0.518, 18.805], [7.203, 3.48, 19.958], [8.145, 3.17, 18.841], [2.067, 6.598, 15.671], [1.989, 4.172, 19.089], [2.943, 9.006, 15.561], [6.686, 8.171, 15.527], [7.833, 9.166, 15.086], [10.366, 7.43, 17.254], [5.704, 0.956, 16.548], [7.788, 4.592, 15.853], [1.938, 4.159, 15.178]]}, "structure_after_r2SCAN": {"cell_angstrom": [10.5, 10.5, 30.0], "elements": "O Si O O O O O O O O O O O Si Si Si O O Si Si O O O O Si Si O Si Si O Si O Si O O O O Si O Si Si O O O Si O O O O O Si O O O O O O O Si O Si O Si O O Si Si Si Si O O O O Hf O O O Hf O O O Hf O O Hf O O Hf Hf O O Hf O O O O Hf O O O O Hf Hf O Hf O Hf Hf O Hf O O O Hf O O Hf O O Hf O O O Hf Hf O Hf O O O O Hf Hf O O Hf O O O O O Hf O O O La La O O La O O La O O P O O O La P O O La O O", "tags": "1001100011101111001100100000111001101100011111010110100111100001110011001211212221112211222111111221212222212112122211212211211122122112211122211111111111111111111111", "positions_angstrom": [[7.543, 9.053, 12.114], [8.002, 7.991, 6.225], [7.133, 3.147, 7.596], [7.85, 6.605, 9.698], [1.467, 6.718, 10.638], [8.863, 3.274, 5.688], [6.727, 7.056, 5.838], [1.797, 2.548, 8.675], [2.111, 8.96, 17.645], [4.619, 9.588, 12.621], [3.307, 8.919, 10.495], [3.029, 1.208, 6.761], [2.172, 0.354, 12.036], [6.147, 9.914, 11.926], [8.398, 10.077, 15.982], [3.09, 9.479, 11.97], [7.755, 9.486, 5.563], [6.931, 1.698, 5.339], [4.593, 4.507, 11.562], [1.017, 5.502, 14.538], [6.109, 5.636, 7.971], [7.339, 0.576, 7.7], [9.94, 10.335, 12.153], [2.779, 5.827, 8.577], [5.842, 5.8, 6.384], [6.678, 1.872, 8.466], [9.803, 2.257, 8.144], [6.895, 0.259, 6.141], [4.664, 8.985, 9.61], [1.341, 5.884, 13.006], [1.083, 7.192, 12.127], [10.271, 7.116, 8.356], [10.006, 3.238, 6.825], [2.146, 8.359, 12.737], [5.085, 2.931, 11.471], [5.298, 10.439, 6.143], [5.692, 5.337, 10.662], [6.619, 2.345, 11.559], [10.113, 4.796, 7.271], [2.876, 5.554, 6.977], [8.895, 7.682, 9.015], [7.09, 2.055, 10.01], [7.66, 3.2, 12.4], [10.069, 7.772, 12.294], [9.139, 8.995, 11.704], [0.553, 1.993, 13.275], [8.03, 8.326, 7.81], [3.118, 4.585, 10.841], [1.516, 6.285, 6.392], [3.27, 0.524, 15.175], [0.579, 0.993, 12.039], [4.183, 9.732, 8.309], [6.467, 0.919, 12.36], [0.881, 2.665, 6.176], [4.234, 6.1, 6.253], [9.243, 8.822, 10.096], [4.404, 4.764, 13.13], [5.79, 9.88, 10.351], [1.986, 5.326, 9.945], [3.01, 3.944, 6.784], [10.464, 6.344, 6.932], [6.355, 4.455, 5.569], [4.367, 0.51, 7.346], [8.024, 1.074, 15.485], [0.263, 1.755, 10.634], [6.264, 6.254, 9.457], [2.219, 2.569, 7.095], [7.271, 3.165, 5.983], [0.383, 2.753, 9.386], [5.301, 7.551, 9.396], [9.401, 7.14, 5.926], [5.075, 1.674, 8.249], [8.022, 6.041, 18.436], [8.804, 9.827, 23.986], [3.474, 9.691, 20.328], [8.937, 8.304, 19.337], [5.304, 8.363, 22.593], [8.879, 6.119, 20.265], [1.804, 0.586, 22.406], [1.804, 3.112, 22.595], [7.054, 0.62, 24.362], [1.858, 5.066, 17.138], [4.905, 1.438, 18.461], [2.13, 6.497, 18.59], [7.053, 7.245, 22.883], [3.552, 5.871, 24.354], [9.985, 9.788, 16.123], [3.525, 2.977, 18.989], [1.804, 9.828, 23.988], [3.555, 8.679, 24.414], [8.802, 0.581, 22.403], [5.243, 0.298, 20.098], [7.086, 9.875, 20.154], [5.555, 3.833, 19.167], [6.934, 7.231, 16.519], [5.07, 2.647, 15.036], [6.928, 8.155, 18.648], [3.554, 0.621, 24.358], [1.804, 8.362, 22.595], [10.197, 4.6, 20.145], [5.304, 5.838, 22.401], [1.605, 5.489, 20.32], [3.554, 1.996, 22.887], [8.804, 3.106, 22.598], [5.304, 4.58, 23.983], [7.051, 3.431, 24.413], [3.552, 7.247, 22.884], [1.859, 0.459, 20.332], [7.053, 8.679, 24.41], [3.516, 8.109, 19.043], [3.624, 1.761, 20.751], [0.055, 3.428, 24.413], [6.933, 7.07, 20.689], [5.305, 9.83, 23.986], [8.805, 8.358, 22.595], [0.051, 5.869, 24.363], [9.117, 10.182, 20.369], [3.574, 7.019, 20.766], [8.807, 5.83, 22.402], [0.003, 8.962, 17.974], [1.798, 5.835, 22.404], [3.554, 3.43, 24.412], [9.914, 5.451, 14.689], [8.895, 5.753, 16.636], [0.053, 7.241, 22.888], [5.166, 9.287, 18.575], [5.253, 5.64, 20.319], [5.156, 8.838, 15.639], [0.054, 8.678, 24.414], [7.053, 5.872, 24.354], [6.127, 7.033, 14.188], [1.803, 4.579, 23.986], [7.053, 1.994, 22.888], [2.013, 1.506, 18.672], [5.133, 6.804, 18.682], [0.054, 1.993, 22.887], [5.304, 3.113, 22.592], [0.614, 9.44, 19.983], [3.518, 4.516, 20.416], [0.019, 1.463, 20.785], [5.306, 0.587, 22.406], [8.804, 4.578, 23.986], [0.052, 0.618, 24.358], [3.624, 4.157, 17.161], [0.641, 4.336, 9.851], [3.084, 2.431, 13.929], [8.888, 3.048, 14.295], [0.17, 6.954, 20.817], [7.272, 4.494, 20.622], [-0.269, 2.635, 18.677], [7.49, 9.694, 17.284], [6.717, 2.033, 20.616], [5.41, 4.88, 15.355], [-0.15, 4.44, 17.085], [9.497, 0.326, 18.578], [6.915, 3.29, 19.716], [7.858, 2.986, 18.599], [1.843, 6.535, 15.54], [1.705, 3.977, 18.853], [2.613, 8.952, 15.416], [6.433, 8.027, 15.268], [7.589, 9.032, 14.87], [10.103, 7.273, 17.069], [5.512, 0.792, 16.329], [7.612, 4.437, 15.652], [1.718, 4.105, 15.024]]}, "run_times": ["melt and quench of 2 cells with the learned potential PET-MAD, 64 runs (166 atoms): 2,518 to 6,995 s each on 4 vCPUs (AMD EPYC, Intel Xeon).", "r²SCAN relaxation, 128 runs (166 atoms): 120 to 967 s each on 16 vCPUs (AMD EPYC, Intel Xeon).", "HSE06 single point, 4 runs (166 atoms): 465 to 1,938 s each on 16 vCPUs (AMD EPYC, Intel Xeon)."]}